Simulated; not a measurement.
{"formula": "Np4PuS10", "space_group": "I4/m", "property": "band gap", "method": {"name": "HSE06, without phonons or spin–orbit coupling", "program": "dft", "known_error": "We have no test on such magnets, and in our tests on four magnetic dioxides of actinides HSE06 missed the measured gap by 0.3 eV on average."}, "notes": ["Spin–orbit coupling, which is left out, splits a partly filled f shell, and may change this gap markedly.", "Coordinates of k are in the reciprocal axes of the conventional cell.", "The remaining notes are on the crystal's structure and ground state.", "A partly filled 5f shell has several states in r²SCAN, and a calculation can end in one that is up to 0.1 eV per atom above the lowest, with another gap and another ranking of the magnetic orders.", "The ground state's moments on neptunium and plutonium are the spins alone, without the orbital moments that spin–orbit coupling brings. The real moments on neptunium and plutonium, and their order, may be quite different, or they may vanish.", "r²SCAN puts the filled 5f levels of neptunium and plutonium too high and the empty ones too low, so the real gap may be much wider than r²SCAN's.", "r²SCAN can choose the wrong magnetic order, or give one to a crystal that really has none."], "caution": "The crystal's structure or ground state is in some doubt; see the notes after the results.", "structure": {"cell": {"a": 10.236, "c": 6.523}, "sites": [["Np", "8h", 0.2001, 0.3994, 0], ["Pu", "2a", 0, 0, 0], ["S", "4d", 0, 0.5, 0.25], ["S", "16i", 0.0999, 0.1995, 0.2512]], "relaxed_in": "r²SCAN", "starting_structure": "a calculated one from the Alexandria database"}, "values": {"band_gap_eV": 1.42, "gap_type": "direct", "valence_top_at": "zone-boundary point k = (0.5, 0.5, 0)", "conduction_bottom_at": "zone-boundary point k = (0.5, 0.5, 0)", "least_direct_gap_eV": 1.42, "band_gap_with_spin_orbit_eV": null}, "ground_state": {"method": "r²SCAN", "program": "dft", "energy_above_hull_meV_per_atom": 24, "band_gap_eV": 0.35, "band_gap_with_spin_orbit_eV": 0.39, "magnetic_order": "ferromagnetic", "kind_of_order_is_decided_in_this_method": false}, "notes_on_the_results": {"notes": ["Both edges belong to the majority spin.", "HSE06 with spin–orbit coupling isn't set up here for magnets. The change that the coupling makes in r²SCAN would leave a gap of 1.46 eV, but what it does to this partly filled shell there needn't hold in HSE06.", "The remaining notes are on the crystal's structure and ground state.", "The magnetic order is undecided, since the lowest states are too close to rank with confidence.", "The gap depends on the order: in r²SCAN and on the same k-points, another state, with opposed spins and no net moment, has a gap that is 0.34 eV wider."]}, "run_times": {"this_property": ["HSE06 single point with band energies, 2 runs (15 atoms, 24 k-points, bands at 1 k-point, spin-polarised): 5.0 to 5.8 min each on 16 vCPUs.", "PBEsol+U single point, 2 runs (15 atoms, 3×3×3 k-mesh, spin-polarised): 51 to 73 s each on 4 vCPUs (Intel Xeon).", "PBEsol+U single point (15 atoms, 3×3×3 k-mesh, spin-polarised): 97 s on 16 vCPUs (Intel Xeon).", "PBEsol+U search for the lowest filling of the orbitals (15 atoms, 3×3×3 k-mesh, spin-polarised, light settings): 8.2 min on 4 vCPUs (Intel Xeon).", "Together these used 4.0 vCPU-hours."]}}